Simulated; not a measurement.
{"formula": "MnAl2", "space_group": "Cmcm", "property": "relaxed structure and formation energy", "method": {"name": "r²SCAN", "program": "dft", "known_error": "On magnetic metals in our tests, it missed measured formation enthalpies by 0.08 eV per atom and volumes by 2% on average. Its competing phases and elements may have used one too. Put on one zero, their energies agreed within 0.13 meV per atom in nine of ten, but about one magnetic run in fifty ended in another state."}, "notes": ["A learned potential took the relaxation's first steps, and DFT finished it. No distortion of lower symmetry was looked for, except any that an order of spins or orbitals brings, so the crystal may be unstable against one.", "The hull is built from a list of measured and predicted phases of these elements, in the same method. Most of those were relaxed by a learned potential and then loosely by DFT, which in a few left the potential's cell as it was.", "In our tests the cohesive energies of 22 transition metals missed by 0.4 eV per atom on average, and a compound carries its elements' errors in proportion.", "The states at the Fermi level are averaged over about 0.1 eV.", "A label such as Al1 counts that element's sites, in the structure's order.", "The formation energy is relative to antiferromagnetic δ-Mn (lower in r²SCAN than its usual form) and fcc Al.", "r²SCAN can give a metal moments that are too large, or that the real one lacks, and can choose the wrong order."], "values": {"formation_energy_eV_per_atom": -0.268, "energy_above_hull_meV_per_atom": 0, "cohesive_energy_eV_per_atom": 3.74, "band_gap_eV": 0.0, "states_at_fermi_level_per_eV_per_atom": 0.36, "unenhanced_sommerfeld_coefficient_mJ_per_K2_per_mol_of_atoms": 0.86, "density_g_per_cm3": 4.27, "volume_Å3_per_atom": 14.11, "magnetic_order": "antiferromagnetic", "kind_of_order_is_decided_in_this_method": true, "net_moment_μB_per_formula_unit": 0.0, "dimensions_of_bonding": 3, "is_polar": false, "nearest_neighbours_Å": {"Al–Al": 2.63, "Mn–Al": 2.66}, "neighbours": {"Mn": "10 Al at 2.66 to 2.73 Å and 2 Mn at 2.85 Å [cuboctahedron]", "Al1": "6 Al (2 at 2.63 and 4 at 2.81 Å) and 6 Mn (4 at 2.66 and 2 at 2.73 Å) [cuboctahedron]", "Al2": "8 Al (4 at 2.65 and 4 at 2.81 Å) and 4 Mn (2 at 2.69 and 2 at 2.70 Å) [cuboctahedron]"}, "lowest_mixture_of_other_formulas": [{"formula": "Mn3Al5", "space_group": "I4/mmm", "share_of_atoms": 0.711, "formation_energy_eV_per_atom": -0.283, "structure_is_from": "Alexandria"}, {"formula": "Mn3Al10", "space_group": "P6_3/mmc", "share_of_atoms": 0.289, "formation_energy_eV_per_atom": -0.214, "structure_is_from": "the Materials Project"}], "energy_above_that_mixture_meV_per_atom": -5}, "structure": {"cell": {"a": 3.745, "b": 12.027, "c": 3.76}, "sites": [["Mn", "4c", 0, 0.089, 0.25], ["Al", "4c", 0, 0.4238, 0.25], ["Al", "4c", 0, 0.7497, 0.25]], "relaxed_in": "r²SCAN", "before_relaxation": {"source": "a calculated one from the Alexandria database", "space_group": "Cmcm", "cell": {"a": 3.623, "b": 12.161, "c": 3.759}, "sites": [["Mn", "4c", 0, 0.0898, 0.25], ["Al", "4c", 0, 0.426, 0.25], ["Al", "4c", 0, 0.749, 0.25]]}}, "notes_on_the_results": {"notes": ["Another structure of this formula, one from Alexandria in space group I4/mmm, lies 53 meV per atom above the crystal."]}, "run_times": {"relaxation_and_ground_state": ["The learned potential PET-OMat, first guess at the structure, which DFT may not use (6 atoms): 10 s on 4 vCPUs (AMD EPYC).", "r²SCAN single point, 8 runs (6 atoms): from 8 s (144 k-points, spin-polarised) to 17 s (1,080 k-points, spin-polarised) on 4 vCPUs (AMD EPYC), summing to 93 s.", "r²SCAN single point, 11 runs (12 atoms, spin-polarised): from 6 s to 8 s (both of those: 288 k-points, light settings) on 16 vCPUs (AMD EPYC), summing to 73 s.", "r²SCAN relaxation, 5 runs (spin-polarised): from 9 s (6 atoms, 480 k-points, 6 steps) to 15 s (12 atoms, 240 k-points, 8 steps) on 16 vCPUs (AMD EPYC), summing to 54 s.", "r²SCAN single point with band energies (12 atoms, 540 k-points, bands at 249 k-points, spin-polarised): 16 s on 16 vCPUs (AMD EPYC).", "Together these used 45 vCPU-minutes."]}}